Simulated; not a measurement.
{"formula": "RbNa2TlI4", "space_group": "P2/m", "property": "electric field gradients and quadrupole couplings", "method": {"name": "r²SCAN+rVV10", "program": "dft", "known_error": "In our tests on 74 crystals, 83 quadrupole couplings of various elements lay typically 10% from the measured ones, and within 25% four times in five, though small ones can be far off."}, "notes": ["The gradients are for atoms at rest. Vzz is the tensor's principal value of largest size. A coupling is the size of eQVzz/h, for the isotope's tabulated quadrupole moment Q (Stone, IAEA, INDC(NDS)-0833, 2021). A site's number counts its element's sites in the structure's order.", "Spin–orbit coupling is left out, which can move the gradients at and beside Tl and I. In our tests it moved some heavy elements' by next to nothing, and Bi's in Bi₂Se₃ by over half.", "We haven't compared a gradient at Tl with measurement, so the known error doesn't cover it.", "The remaining notes are on the crystal's structure and ground state.", "Without spin–orbit coupling, the gap in r²SCAN+rVV10 of a halide of Tl or Pb is typically about 10% too narrow.", "With spin–orbit coupling a gap in r²SCAN+rVV10 is usually too narrow, so it needn't be nearer the real one than the gap without."], "structure": {"cell": {"a": 8.163, "b": 4.718, "c": 8.474, "beta": 108.74}, "sites": [["Rb", "1a", 0, 0, 0], ["Na", "1f", 0, 0.5, 0.5], ["Na", "1g", 0.5, 0, 0.5], ["Tl", "1e", 0.5, 0.5, 0], ["I", "2m", 0.2454, 0, 0.7207], ["I", "2n", 0.266, 0.5, 0.2829]], "relaxed_in": "r²SCAN+rVV10", "starting_structure": "a calculated one from the Alexandria database"}, "values": {"sites": {"Rb": {"Vzz_1e21_V_per_m2": -1.82, "asymmetry": 0.24, "isotope": "87Rb", "quadrupole_coupling_size_MHz": 5.86, "highest_NQR_line_MHz": 2.96}, "Na1": {"Vzz_1e21_V_per_m2": 0.12, "asymmetry": 0.52, "isotope": "23Na", "quadrupole_coupling_size_MHz": 0.302, "highest_NQR_line_MHz": 0.158}, "Na2": {"Vzz_1e21_V_per_m2": 0.101, "asymmetry": 0.55, "isotope": "23Na", "quadrupole_coupling_size_MHz": 0.254, "highest_NQR_line_MHz": 0.133}, "Tl": {"Vzz_1e21_V_per_m2": -3.29, "asymmetry": 0.09}, "I1": {"Vzz_1e21_V_per_m2": -5.73, "asymmetry": 0.44, "Vzz_axis": "along its bonds to Na and Rb", "isotope": "127I", "quadrupole_coupling_size_MHz": 95.3, "highest_NQR_line_MHz": 27.6}, "I2": {"Vzz_1e21_V_per_m2": 5.8, "asymmetry": 0.08, "Vzz_axis": "along its bonds to Na and Tl", "isotope": "127I", "quadrupole_coupling_size_MHz": 96.5, "highest_NQR_line_MHz": 28.9}}}, "ground_state": {"method": "r²SCAN+rVV10", "program": "dft", "energy_above_hull_meV_per_atom": 19, "magnetic_order": "none"}, "notes_on_the_results": {"notes": ["By Löwdin's projections, I1's p orbital along the axis of Vzz holds 1.90 electrons, and the two across it 1.83 each on average; I2's p orbital along the axis of Vzz holds 1.83 electrons, and the two across it 1.91 each on average. These counts move charge from anions to cations, so they compare only between sites with like neighbours, and to about 0.03 electron. In our tests an imbalance of under 0.2 electron followed the gradient poorly."]}, "run_times": {"this_property": ["r²SCAN+rVV10 single point with electric field gradients (8 atoms, 120 k-points): 38 s on 4 vCPUs (Intel Xeon).", "r²SCAN+rVV10 single point (8 atoms, 120 k-points): 33 s on 4 vCPUs (Intel Xeon).", "Together these used 4.7 vCPU-minutes."]}}